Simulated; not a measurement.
{"formula": "Sr2AuGe3", "space_group": "Fmmm", "property": "orbital make-up of the electronic states", "method": {"name": "r²SCAN, with Löwdin's projections of the states", "program": "our DFT code", "known_error": "In our tests on 61 crystals, our DFT code and VASP agreed within 0.05 eV on a centre and 1 point on a share nine times in ten, but another choice of orbitals often changes a share by 10 to 60% of itself, and typically moves a centre by 0.1 eV, or by 0.3 for an early metal's d and 0.7 for a metal's p."}, "notes": ["Our DFT code projects the states on free atoms' orbitals, made orthogonal by Löwdin's method, and our own script averages over energy, so counts and shares are approximate.", "A shell's centre is the mean energy of the middle 80% of its filled states, over all its element's atoms, and its marks are the means around their 10% and 90% points. Its count includes its share of the bonds, so a formally empty shell has one too.", "Energies are from the Fermi level, and states are counted down to −12 eV, or −17 for Ge 4s and Ge 4p. A shell may have gaps between its marks, so its centre is a mean and needn't be a level. Weight in a distant band can pull a mark far out, and the centre too.", "Densities of states are of both spins, and are converged to about 5%, except beside narrow peaks and in dips. Those at the Fermi level are averaged over about 0.1 eV, so beside a steep edge they take in its tail.", "The rest of the states lies in shells that aren't named, such as most elements' outer s, or in no orbital, as between the atoms. Most metals' empty p shells aren't projected on, so their neighbours' counts and shares take in part of that weight.", "The empty d shell of Sr is projected on for the shares, and not for the counts.", "The d shell of Sr is wide enough to take in part of the neighbours' states, so its weight at the Fermi level can be too high.", "These states are calculated without spin–orbit coupling, which would split Au 5d."], "values": {"filled_shells": {"Au 5d": {"electrons_per_atom": 9.7, "centre_eV": -5.26, "lower_mark_eV": -6.3, "upper_mark_eV": -4.1}, "Ge 4s": {"electrons_per_atom": 1.5, "centre_eV": -8.99, "lower_mark_eV": -11.2, "upper_mark_eV": -3.7}, "Ge 4p": {"electrons_per_atom": 3.4, "centre_eV": -2.97, "lower_mark_eV": -7.2, "upper_mark_eV": -0.8}}, "states_at_the_fermi_level_per_eV_per_atom": 0.13, "mean_states_per_eV_per_atom_in_ranges_from_the_fermi_level": {"−1.5 to 0 eV": 0.32, "−0.3 to 0 eV": 0.21, "0 to 0.3 eV": 0.14, "0 to 1.5 eV": 0.36}, "shares_at_the_fermi_level_percent": {"Ge 4p": 46, "Sr 4d": 40, "Au 5d": 3, "Ge 4s": 2, "the rest": 9}, "states_at_the_fermi_level_per_eV_per_atom_of_its_element": {"Sr 4d": 0.16, "Au 5d": 0.024, "Ge 4s": 0.005, "Ge 4p": 0.12}}, "structure": {"cell": {"a": 8.652, "b": 9.282, "c": 14.965}, "sites": [["Sr", "8f", 0.25, 0.25, 0.25], ["Sr", "8h", 0, 0.2482, 0], ["Au", "8i", 0, 0, 0.3336], ["Ge", "8i", 0, 0, 0.1651], ["Ge", "16n", 0.2483, 0, 0.0824]], "relaxed_in": "r²SCAN", "starting_structure": "a calculated one, made by putting other elements into a structure from the Materials Project or the Crystallography Open Database and relaxing it with the learned potential PET-OMat"}, "ground_state": {"method": "r²SCAN", "program": "our DFT code", "energy_above_hull_meV_per_atom": 0, "magnetic_order": "none"}, "notes_on_the_results": {"notes": ["Within 1.5 eV of the Fermi level the density of states, per eV and atom and averaged over about 0.1 eV, is highest (0.57) at −0.95 eV. It stays above half of that from −1.18 to −0.28 eV. Within 1.5 eV of the Fermi level it is lowest (0.12) at +0.05 eV."]}, "run_times": {"this_property": ["Our DFT code, r²SCAN single point with density of states, 2 runs (12 atoms, 6×6×6 k-mesh, 11×11×11 k-mesh for the density of states): 38 to 49 s each on 16 vCPUs (AMD EPYC).", "Of these, the runs added for the analysis of the shells (methods run: r²SCAN) used 10 vCPU-minutes.", "Of these, the runs added for the analysis of the Fermi level (methods run: r²SCAN) used 13 vCPU-minutes.", "A calculation may also rest on runs that weren't added for it."]}}